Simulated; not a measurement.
{"material": "HfGe₂ on CdSe(0001)", "family": "semiconductors under one contact", "design": {"semiconductor": "CdSe", "face": "(0001)", "contact": "HfGe2"}, "name": "HfGe₂ on CdSe(0001)", "semiconductor": "CdSe", "semiconductor_face": "(0001)", "contact": "HfGe2", "contact_structure": "C49", "contact_space_group": "Cmcm", "spin": "none, so any magnetic order is left out", "terminating_element": null, "segregated_element": null, "method": "Periodic cells of alternating semiconductor and contact, each with two interfaces and its own orientation of the contact, which takes the strain. The learned potential PET-MAD chose each cell's endings and arrangement. Our DFT code then relaxed all but the semiconductor's middle in r²SCAN (PAW, 480 eV). A barrier joins r²SCAN's Fermi level to the bulk's HSE06 band edges through the electrostatic potential in that middle, with spin–orbit coupling in the valence edge. It is the named face's, and the interface energy is the mean of that face's and the opposite one's. The interface energy is against the bulk semiconductor and the strained contact, whose strain energy is the learned potential's, at the chemical potentials given, which are in the middle of any range that is left free, and against the pure element for any added atoms. That with no reservoir has each cell at the potentials that favour it least, of those that the two crystals allow. A relaxation has settled once its forces are under 0.12 eV/Å and the next step promises under 0.03 eV, or once they are under 0.35 eV/Å and two steps have gained under 0.03 eV.", "check_against_measurements": {"summary": "The calculated electron barriers were compared with 84 published values, for cleanly laid metals and a few silicides on 16 semiconductors, and their difference between two semiconductors under one contact was 0.42 eV off (root mean square), or 0.38 eV without two partly finished cases. Diamond, SiC, GaN and ZnO were then set aside, as their barriers had been 0.6 to 1.2 eV off in separate checks of changing the contact, and on the other eleven it was 0.30 eV off, against 0.58 eV for predicting none, with barriers that were 0.16 eV too low on average, and nearly 0.4 eV on ZnS, ZnTe and CdTe. The difference between two contacts on one III–V crystal was worse than predicting none, and so was that between two nitrides or other such compounds on Si or Ge. On Ge, counting a later comparison, six of the seven contacts that were calculated under 0.35 eV measure 0.49 to 0.60. The ordered alloys, InAs, GaSb, AlSb, AlP, BP, BAs, BeTe, CdSe, the polar faces of CdS, compound contacts on any of these but Si and Ge, hole barriers, interface energies and the effect of changing the face are unchecked.", "properties": {"electron barrier": {"bar": "missed, with an error in a change of 0.42 eV, against a bar of 0.40 and 1.50 for predicting no change, once two partly finished cases are counted", "least_change_taken_as_resolved": "0.45 eV"}}, "failed": {"a barrier's change between two contacts on one III–V crystal": "an error in a change of 0.22 eV, against a bar of 0.40 and 0.17 for predicting no change", "a barrier's change between two nitrides or other such compounds on Si or Ge": "an error in a change of 0.36 eV, against a bar of 0.40 and 0.26 for predicting no change"}}, "notes": ["on this polar face the barrier is rough, as the potential's slope in the semiconductor's middle is followed in a straight line to the face", "every interface is clean and at 0 K; the search lets the outer 3 to 4 Å of each crystal mix, which for a reactive metal can take up most or all of the contact, as that may be only 11 Å thick", "the search is short and can miss the lowest arrangement, and the barriers have no image lowering or band bending", "the k-mesh is shifted to leave out the zone's centre, so states at a band's very edge aren't sampled; a negative barrier means that the Fermi level lies in the band, and its size is rough", "VASP supplied the band edges' small steps from the k-mesh to the true extrema, and the spin–orbit shift", "the search could add or remove outer atoms, so the element that meets the contact needn't be the one that usually ends this face"], "caution": "Some of these results are doubtful; see the notes after them.", "electron_barrier_eV": -0.6, "hole_barrier_eV": 2.01, "hse06_band_gap_eV": 1.41, "interface_energy_J_per_m2": -0.46, "interface_energy_with_no_reservoir_J_per_m2": 0.45, "values_are": "means over the cells", "cells_without_a_result": 0, "barrier_standard_error_eV": 0.08, "barrier_standard_error_is": "from the 0.14 eV by which such a contact's cells usually scatter", "chemical_potentials_against_the_elements_eV": {"Cd": -0.76, "Se": -0.76, "Hf": -0.72, "Ge": -0.36}, "cells": [{"contact_face": "(010)", "contact_strains_percent": [-0.7, -3.4], "area_angstrom2": 81.8, "formula": "Cd35Ge36Hf24Se42", "electron_barrier_eV": -0.6, "hole_barrier_eV": 2.01, "interface_energy_J_per_m2": -0.56, "rough_electron_barrier_at_the_opposite_face_eV": 0.15, "k_mesh": [4, 4, 1], "largest_force_eV_per_angstrom": 0.049, "relaxation_settled": true, "thickest_mixed_layer_angstrom": 0.0, "contact_atoms": 60, "contact_atoms_over_3.6_angstrom_from_the_semiconductors": 48, "structure_from_the_learned_potential": {"lattice_angstrom": [[0.0, 7.528, 0.0], [-10.865, -3.764, 0.0], [-3.941, -2.777, 39.969]], "species": ["Ge", "Ge", "Ge", "Ge", "Ge", "Ge", "Ge", "Ge", "Ge", "Ge", "Ge", "Ge", "Hf", "Hf", "Hf", "Hf", "Hf", "Hf", "Se", "Se", "Se", "Se", "Se", "Se", "Cd", "Cd", "Cd", "Cd", "Cd", "Se", "Se", "Se", "Se", "Se", "Cd", "Cd", "Cd", "Cd", "Cd", "Se", "Se", "Se", "Se", "Se", "Cd", "Cd", "Cd", "Cd", "Cd", "Se", "Se", "Se", "Se", "Se", "Cd", "Cd", "Cd", "Cd", "Cd", "Se", "Se", "Se", "Se", "Se", "Cd", "Cd", "Cd", "Cd", "Cd", "Se", "Se", "Se", "Se", "Se", "Cd", "Cd", "Cd", "Cd", "Cd", "Se", "Se", "Se", "Se", "Se", "Cd", "Cd", "Cd", "Cd", "Cd", "Se", "Se", "Se", "Se", "Se", "Se", "Hf", "Hf", "Hf", "Hf", "Hf", "Hf", "Ge", "Ge", "Ge", "Ge", "Ge", "Ge", "Ge", "Ge", "Ge", "Ge", "Ge", "Ge", "Hf", "Hf", "Hf", "Hf", "Hf", "Hf", "Ge", "Ge", "Ge", "Ge", "Ge", "Ge", "Ge", "Ge", "Ge", "Ge", "Ge", "Ge", "Hf", "Hf", "Hf", "Hf", "Hf", "Hf"], "cartesian_positions_angstrom": [[-2.911, 5.035, -17.223], [-10.14, 1.271, -17.195], [-6.534, 5.035, -17.185], [-10.152, -2.494, -17.185], [-1.101, 6.921, -17.19], [-2.915, 1.269, -17.188], [-1.097, 3.147, -17.185], [-4.72, -0.605, -17.163], [-6.526, 1.269, -17.153], [-4.72, 3.148, -17.157], [-8.337, -0.609, -17.142], [-8.338, 3.15, -17.142], [-1.097, 5.033, -15.106], [-4.707, 5.05, -15.076], [-1.12, 1.269, -15.051], [-8.354, -2.502, -15.022], [-4.704, 1.252, -14.991], [-8.328, 1.268, -14.982], [-10.219, 3.134, -14.019], [-2.896, 3.223, -14.019], [-10.178, -0.589, -14.004], [-2.884, -0.664, -13.98], [-6.499, 3.209, -13.962], [-6.513, -0.683, -13.924], [-4.588, 0.866, -11.944], [-8.434, 0.938, -11.949], [-10.396, -2.905, -11.621], [-7.67, 4.485, -11.654], [-1.824, 2.306, -11.615], [-8.687, 0.0, -9.42], [-4.388, 0.002, -9.397], [-6.47, 3.765, -9.369], [-2.167, 3.75, -9.372], [-10.828, 3.695, -9.138], [-10.873, -1.25, -8.392], [-6.538, -1.265, -8.407], [-8.595, 2.474, -8.382], [-2.223, 6.268, -8.428], [-4.288, 2.488, -8.401], [-10.865, -1.255, -5.757], [-6.519, -1.255, -5.757], [-8.692, 2.509, -5.757], [-2.173, 6.273, -5.757], [-4.346, 2.509, -5.757], [-8.692, 0.0, -4.877], [-4.346, 0.0, -4.877], [-6.519, 3.764, -4.877], [0.0, 0.0, -4.877], [-2.173, 3.764, -4.877], [-8.692, 0.0, -2.212], [-4.346, 0.0, -2.212], [-6.519, 3.764, -2.212], [0.0, 0.0, -2.212], [-2.173, 3.764, -2.212], [-10.865, -1.255, -1.332], [-6.519, -1.255, -1.332], [-8.692, 2.509, -1.332], [-2.173, 6.273, -1.332], [-4.346, 2.509, -1.332], [-10.865, -1.255, 1.332], [-6.519, -1.255, 1.332], [-8.692, 2.509, 1.332], [-2.173, 6.273, 1.332], [-4.346, 2.509, 1.332], [-8.692, 0.0, 2.212], [-4.346, 0.0, 2.212], [-6.519, 3.764, 2.212], [0.0, 0.0, 2.212], [-2.173, 3.764, 2.212], [-8.692, 0.0, 4.877], [-4.346, 0.0, 4.877], [-6.519, 3.764, 4.877], [0.0, 0.0, 4.877], [-2.173, 3.764, 4.877], [-10.865, -1.255, 5.757], [-6.519, -1.255, 5.757], [-8.692, 2.509, 5.757], [-2.173, 6.273, 5.757], [-4.346, 2.509, 5.757], [-10.833, -1.251, 8.456], [-6.549, -1.254, 8.457], [-8.695, 2.59, 8.459], [-2.219, 6.298, 8.447], [-4.305, 2.54, 8.448], [-8.689, 0.073, 9.215], [-4.396, 0.035, 9.244], [-2.122, 3.794, 9.253], [-6.473, 3.786, 9.346], [-0.054, 0.023, 9.333], [-1.376, 0.367, 11.91], [-5.082, 4.132, 11.91], [-8.658, 4.146, 11.915], [-5.016, 0.357, 11.931], [-1.445, 4.121, 11.929], [-8.663, 0.358, 11.947], [-3.226, 6.011, 13.053], [-3.232, 2.248, 13.053], [-6.858, 2.269, 13.061], [-10.463, 2.268, 13.059], [-10.464, -1.536, 13.064], [-6.857, -1.536, 13.066], [-6.848, 0.369, 15.14], [-10.473, 0.369, 15.137], [-3.224, 0.368, 15.139], [-3.233, 4.132, 15.14], [-6.852, 4.132, 15.16], [-10.47, -3.396, 15.156], [-1.418, 6.013, 15.166], [-5.04, 2.25, 15.169], [-8.662, 2.25, 15.176], [-1.419, 2.25, 15.169], [-5.039, -1.514, 15.172], [-8.662, -1.513, 15.182], [-1.418, 4.13, 17.321], [-1.42, 0.367, 17.326], [-5.038, 4.13, 17.329], [-5.04, 0.367, 17.324], [-8.662, 4.13, 17.336], [-8.662, 0.367, 17.326], [-3.228, 2.249, 18.1], [-3.225, 6.013, 18.097], [-6.85, 2.247, 18.106], [-6.85, -1.513, 18.098], [-10.474, 2.247, 18.1], [-10.475, -1.514, 18.093], [-1.413, 2.256, 19.856], [-1.413, 6.019, 19.858], [-5.035, 2.255, 19.859], [-5.034, -1.507, 19.851], [-8.667, 2.255, 19.859], [-8.668, -1.506, 19.851], [-3.22, 0.372, 20.628], [-3.221, 4.139, 20.628], [-6.854, 0.368, 20.619], [-6.854, 4.144, 20.613], [-10.474, 0.37, 20.643], [-10.474, -3.386, 20.64]]}, "structure_relaxed_in_r2scan": {"lattice_angstrom": [[0.0, 7.528, 0.0], [-10.865, -3.764, 0.0], [-3.949, -2.785, 39.989]], "species": ["Ge", "Ge", "Ge", "Ge", "Ge", "Ge", "Ge", "Ge", "Ge", "Ge", "Ge", "Ge", "Hf", "Hf", "Hf", "Hf", "Hf", "Hf", "Se", "Se", "Se", "Se", "Se", "Se", "Cd", "Cd", "Cd", "Cd", "Cd", "Se", "Se", "Se", "Se", "Se", "Cd", "Cd", "Cd", "Cd", "Cd", "Se", "Se", "Se", "Se", "Se", "Cd", "Cd", "Cd", "Cd", "Cd", "Se", "Se", "Se", "Se", "Se", "Cd", "Cd", "Cd", "Cd", "Cd", "Se", "Se", "Se", "Se", "Se", "Cd", "Cd", "Cd", "Cd", "Cd", "Se", "Se", "Se", "Se", "Se", "Cd", "Cd", "Cd", "Cd", "Cd", "Se", "Se", "Se", "Se", "Se", "Cd", "Cd", "Cd", "Cd", "Cd", "Se", "Se", "Se", "Se", "Se", "Se", "Hf", "Hf", "Hf", "Hf", "Hf", "Hf", "Ge", "Ge", "Ge", "Ge", "Ge", "Ge", "Ge", "Ge", "Ge", "Ge", "Ge", "Ge", "Hf", "Hf", "Hf", "Hf", "Hf", "Hf", "Ge", "Ge", "Ge", "Ge", "Ge", "Ge", "Ge", "Ge", "Ge", "Ge", "Ge", "Ge", "Hf", "Hf", "Hf", "Hf", "Hf", "Hf"], "cartesian_positions_angstrom": [[-2.9, 5.036, -17.24], [-10.126, 1.272, -17.216], [-6.532, 5.04, -17.203], [-10.148, -2.487, -17.203], [-1.091, 6.924, -17.215], [-2.907, 1.275, -17.204], [-1.087, 3.147, -17.205], [-4.712, -0.604, -17.187], [-6.516, 1.274, -17.169], [-4.713, 3.152, -17.177], [-8.33, -0.607, -17.156], [-8.332, 3.157, -17.166], [-1.082, 5.028, -15.129], [-4.706, 5.06, -15.095], [-1.108, 1.264, -15.08], [-8.344, -2.488, -15.036], [-4.692, 1.251, -15.008], [-8.318, 1.271, -14.997], [-10.212, 3.115, -14.036], [-2.891, 3.237, -14.034], [-10.17, -0.584, -13.999], [-2.871, -0.668, -13.98], [-6.476, 3.207, -13.964], [-6.494, -0.673, -13.919], [-4.59, 0.892, -11.929], [-8.411, 0.975, -11.935], [-10.463, -2.908, -11.666], [-7.713, 4.434, -11.687], [-1.922, 2.265, -11.631], [-8.696, 0.003, -9.388], [-4.396, -0.015, -9.359], [-6.464, 3.764, -9.372], [-2.178, 3.752, -9.365], [-10.825, 3.693, -9.118], [-10.881, -1.254, -8.416], [-6.555, -1.272, -8.424], [-8.59, 2.476, -8.399], [-2.217, 6.272, -8.452], [-4.296, 2.478, -8.417], [-10.865, -1.255, -5.757], [-6.519, -1.255, -5.757], [-8.692, 2.509, -5.757], [-2.173, 6.273, -5.757], [-4.346, 2.509, -5.757], [-8.692, 0.0, -4.877], [-4.346, 0.0, -4.877], [-6.519, 3.764, -4.877], [0.0, 0.0, -4.877], [-2.173, 3.764, -4.877], [-8.692, 0.0, -2.212], [-4.346, 0.0, -2.212], [-6.519, 3.764, -2.212], [0.0, 0.0, -2.212], [-2.173, 3.764, -2.212], [-10.865, -1.255, -1.332], [-6.519, -1.255, -1.332], [-8.692, 2.509, -1.332], [-2.173, 6.273, -1.332], [-4.346, 2.509, -1.332], [-10.865, -1.255, 1.332], [-6.519, -1.255, 1.332], [-8.692, 2.509, 1.332], [-2.173, 6.273, 1.332], [-4.346, 2.509, 1.332], [-8.692, 0.0, 2.212], [-4.346, 0.0, 2.212], [-6.519, 3.764, 2.212], [0.0, 0.0, 2.212], [-2.173, 3.764, 2.212], [-8.692, 0.0, 4.877], [-4.346, 0.0, 4.877], [-6.519, 3.764, 4.877], [0.0, 0.0, 4.877], [-2.173, 3.764, 4.877], [-10.865, -1.255, 5.757], [-6.519, -1.255, 5.757], [-8.692, 2.509, 5.757], [-2.173, 6.273, 5.757], [-4.346, 2.509, 5.757], [-10.836, -1.26, 8.433], [-6.547, -1.265, 8.435], [-8.696, 2.589, 8.424], [-2.209, 6.315, 8.422], [-4.318, 2.556, 8.423], [-8.689, 0.073, 9.224], [-4.392, 0.044, 9.256], [-2.13, 3.804, 9.263], [-6.499, 3.778, 9.431], [-0.03, 0.016, 9.408], [-1.385, 0.368, 11.888], [-5.072, 4.133, 11.886], [-8.661, 4.149, 11.891], [-5.017, 0.361, 11.908], [-1.442, 4.124, 11.903], [-8.661, 0.362, 11.923], [-3.229, 6.014, 13.056], [-3.23, 2.252, 13.055], [-6.857, 2.278, 13.048], [-10.467, 2.277, 13.048], [-10.464, -1.537, 13.062], [-6.856, -1.537, 13.064], [-6.847, 0.369, 15.13], [-10.477, 0.37, 15.127], [-3.221, 0.37, 15.134], [-3.236, 4.134, 15.13], [-6.853, 4.132, 15.144], [-10.469, -3.395, 15.144], [-1.416, 6.014, 15.151], [-5.04, 2.25, 15.154], [-8.661, 2.249, 15.157], [-1.421, 2.252, 15.155], [-5.035, -1.51, 15.155], [-8.662, -1.508, 15.164], [-1.417, 4.133, 17.321], [-1.417, 0.369, 17.325], [-5.039, 4.134, 17.326], [-5.039, 0.371, 17.324], [-8.663, 4.133, 17.329], [-8.662, 0.371, 17.323], [-3.226, 2.253, 18.082], [-3.227, 6.015, 18.079], [-6.851, 2.252, 18.084], [-6.852, -1.511, 18.082], [-10.474, 2.25, 18.081], [-10.473, -1.511, 18.082], [-1.413, 2.254, 19.859], [-1.415, 6.016, 19.853], [-5.035, 2.253, 19.852], [-5.037, -1.511, 19.852], [-8.667, 2.252, 19.852], [-8.667, -1.509, 19.859], [-3.221, 0.37, 20.609], [-3.223, 4.135, 20.61], [-6.853, 0.372, 20.6], [-6.854, 4.136, 20.597], [-10.475, 0.37, 20.625], [-10.475, -3.391, 20.623]]}}, {"contact_face": "(010)", "contact_strains_percent": [0.4, -4.4], "area_angstrom2": 81.8, "formula": "Cd35Ge36Hf24Se42", "electron_barrier_eV": -0.61, "hole_barrier_eV": 2.02, "interface_energy_J_per_m2": -0.56, "rough_electron_barrier_at_the_opposite_face_eV": 0.15, "k_mesh": [4, 4, 1], "largest_force_eV_per_angstrom": 0.05, "relaxation_settled": true, "thickest_mixed_layer_angstrom": 0.0, "contact_atoms": 60, "contact_atoms_over_3.6_angstrom_from_the_semiconductors": 48, "structure_from_the_learned_potential": {"lattice_angstrom": [[0.0, 7.528, 0.0], [-10.865, -3.764, 0.0], [3.28, -0.899, 39.964]], "species": ["Ge", "Ge", "Ge", "Ge", "Ge", "Ge", "Ge", "Ge", "Ge", "Ge", "Ge", "Ge", "Hf", "Hf", "Hf", "Hf", "Hf", "Hf", "Se", "Se", "Se", "Se", "Se", "Se", "Cd", "Cd", "Cd", "Cd", "Cd", "Se", "Se", "Se", "Se", "Se", "Cd", "Cd", "Cd", "Cd", "Cd", "Se", "Se", "Se", "Se", "Se", "Cd", "Cd", "Cd", "Cd", "Cd", "Se", "Se", "Se", "Se", "Se", "Cd", "Cd", "Cd", "Cd", "Cd", "Se", "Se", "Se", "Se", "Se", "Cd", "Cd", "Cd", "Cd", "Cd", "Se", "Se", "Se", "Se", "Se", "Cd", "Cd", "Cd", "Cd", "Cd", "Se", "Se", "Se", "Se", "Se", "Cd", "Cd", "Cd", "Cd", "Cd", "Se", "Se", "Se", "Se", "Se", "Se", "Hf", "Hf", "Hf", "Hf", "Hf", "Hf", "Ge", "Ge", "Ge", "Ge", "Ge", "Ge", "Ge", "Ge", "Ge", "Ge", "Ge", "Ge", "Hf", "Hf", "Hf", "Hf", "Hf", "Hf", "Ge", "Ge", "Ge", "Ge", "Ge", "Ge", "Ge", "Ge", "Ge", "Ge", "Ge", "Ge", "Hf", "Hf", "Hf", "Hf", "Hf", "Hf"], "cartesian_positions_angstrom": [[-9.44, 1.265, -17.228], [-5.802, 1.265, -17.2], [-2.197, 5.029, -17.187], [-5.814, 5.028, -17.19], [-7.63, 3.151, -17.199], [-7.626, -0.622, -17.195], [-9.444, -2.501, -17.193], [-0.384, 6.917, -17.17], [-0.383, 3.142, -17.164], [-2.19, 1.263, -17.155], [-4.002, 3.144, -17.149], [-4.0, -0.615, -17.149], [-7.625, 1.263, -15.112], [-0.37, 5.044, -15.08], [-7.648, -2.501, -15.06], [-4.017, 5.021, -15.028], [-0.367, 1.246, -14.996], [-3.992, 1.262, -14.987], [-9.423, -0.548, -14.025], [-5.883, 3.13, -14.025], [-5.842, -0.596, -14.01], [-9.412, 3.094, -13.986], [-2.161, 3.203, -13.968], [-2.176, -0.688, -13.929], [-4.095, 0.934, -11.952], [-0.246, 0.862, -11.948], [-6.058, 4.615, -11.622], [-3.334, 4.466, -11.653], [-8.35, -1.462, -11.616], [-4.344, -0.002, -9.422], [-0.044, 0.0, -9.398], [-2.126, 3.762, -9.368], [-8.688, -0.016, -9.373], [-6.485, 3.693, -9.136], [-10.809, -1.279, -8.401], [-6.529, -1.251, -8.393], [-8.745, 2.502, -8.428], [-2.194, 6.261, -8.408], [-4.251, 2.469, -8.382], [-10.865, -1.255, -5.757], [-6.519, -1.255, -5.757], [-8.692, 2.509, -5.757], [-2.173, 6.273, -5.757], [-4.346, 2.509, -5.757], [-8.692, 0.0, -4.877], [-4.346, 0.0, -4.877], [-6.519, 3.764, -4.877], [0.0, 0.0, -4.877], [-2.173, 3.764, -4.877], [-8.692, 0.0, -2.212], [-4.346, 0.0, -2.212], [-6.519, 3.764, -2.212], [0.0, 0.0, -2.212], [-2.173, 3.764, -2.212], [-10.865, -1.255, -1.332], [-6.519, -1.255, -1.332], [-8.692, 2.509, -1.332], [-2.173, 6.273, -1.332], [-4.346, 2.509, -1.332], [-10.865, -1.255, 1.332], [-6.519, -1.255, 1.332], [-8.692, 2.509, 1.332], [-2.173, 6.273, 1.332], [-4.346, 2.509, 1.332], [-8.692, 0.0, 2.212], [-4.346, 0.0, 2.212], [-6.519, 3.764, 2.212], [0.0, 0.0, 2.212], [-2.173, 3.764, 2.212], [-8.692, 0.0, 4.877], [-4.346, 0.0, 4.877], [-6.519, 3.764, 4.877], [0.0, 0.0, 4.877], [-2.173, 3.764, 4.877], [-10.865, -1.255, 5.757], [-6.519, -1.255, 5.757], [-8.692, 2.509, 5.757], [-2.173, 6.273, 5.757], [-4.346, 2.509, 5.757], [-10.913, -1.247, 8.45], [-6.541, -1.191, 8.453], [-8.647, 2.518, 8.45], [-2.155, 6.337, 8.453], [-4.347, 2.51, 8.462], [-2.2, 3.824, 9.218], [-6.493, 3.824, 9.219], [-10.806, -3.746, 9.29], [-8.755, 0.02, 9.287], [-4.348, 0.029, 9.376], [-2.567, 0.376, 11.912], [-6.128, 0.377, 11.913], [-9.82, 4.123, 11.918], [-9.74, 0.36, 11.917], [-2.524, 4.121, 11.94], [-6.171, 4.121, 11.942], [-7.958, -1.505, 13.054], [-0.735, 6.023, 13.053], [-0.731, 2.236, 13.056], [-7.963, 2.236, 13.058], [-4.347, 2.226, 13.069], [-4.347, 6.035, 13.067], [-0.722, 4.132, 15.137], [-7.972, 4.131, 15.139], [-4.347, 4.132, 15.144], [-0.73, 0.368, 15.148], [-7.965, 0.368, 15.149], [-4.348, 0.369, 15.167], [-9.779, -1.516, 15.162], [-9.781, 2.248, 15.162], [-2.536, 6.012, 15.172], [-6.159, -1.515, 15.173], [-2.536, 2.25, 15.176], [-6.159, 2.25, 15.178], [-2.534, 4.13, 17.323], [-6.16, 4.13, 17.325], [-9.78, 4.13, 17.317], [-2.533, 0.367, 17.331], [-6.162, 0.367, 17.333], [-9.782, 0.366, 17.317], [-4.346, 6.01, 18.107], [-7.973, -1.517, 18.103], [-0.721, 2.249, 18.104], [-4.346, 2.249, 18.109], [-7.974, 2.248, 18.105], [-0.722, 6.01, 18.104], [-4.341, 4.128, 19.836], [-7.978, 4.129, 19.835], [-0.719, 0.364, 19.837], [-4.343, 0.363, 19.839], [-7.978, 0.363, 19.84], [-0.716, 4.127, 19.841], [-6.164, -1.524, 20.608], [-9.782, -1.524, 20.637], [-2.526, 2.246, 20.618], [-6.164, 2.252, 20.604], [-9.782, 2.25, 20.634], [-2.526, 6.007, 20.618]]}, "structure_relaxed_in_r2scan": {"lattice_angstrom": [[0.0, 7.528, 0.0], [-10.865, -3.764, 0.0], [3.268, -0.903, 40.011]], "species": ["Ge", "Ge", "Ge", "Ge", "Ge", "Ge", "Ge", "Ge", "Ge", "Ge", "Ge", "Ge", "Hf", "Hf", "Hf", "Hf", "Hf", "Hf", "Se", "Se", "Se", "Se", "Se", "Se", "Cd", "Cd", "Cd", "Cd", "Cd", "Se", "Se", "Se", "Se", "Se", "Cd", "Cd", "Cd", "Cd", "Cd", "Se", "Se", "Se", "Se", "Se", "Cd", "Cd", "Cd", "Cd", "Cd", "Se", "Se", "Se", "Se", "Se", "Cd", "Cd", "Cd", "Cd", "Cd", "Se", "Se", "Se", "Se", "Se", "Cd", "Cd", "Cd", "Cd", "Cd", "Se", "Se", "Se", "Se", "Se", "Cd", "Cd", "Cd", "Cd", "Cd", "Se", "Se", "Se", "Se", "Se", "Cd", "Cd", "Cd", "Cd", "Cd", "Se", "Se", "Se", "Se", "Se", "Se", "Hf", "Hf", "Hf", "Hf", "Hf", "Hf", "Ge", "Ge", "Ge", "Ge", "Ge", "Ge", "Ge", "Ge", "Ge", "Ge", "Ge", "Ge", "Hf", "Hf", "Hf", "Hf", "Hf", "Hf", "Ge", "Ge", "Ge", "Ge", "Ge", "Ge", "Ge", "Ge", "Ge", "Ge", "Ge", "Ge", "Hf", "Hf", "Hf", "Hf", "Hf", "Hf"], "cartesian_positions_angstrom": [[-9.427, 1.268, -17.249], [-5.787, 1.269, -17.223], [-2.191, 5.035, -17.21], [-5.806, 5.034, -17.21], [-7.617, 3.155, -17.218], [-7.613, -0.621, -17.211], [-9.432, -2.495, -17.209], [-0.372, 6.92, -17.191], [-0.373, 3.148, -17.182], [-2.177, 1.27, -17.174], [-3.992, 3.151, -17.169], [-3.991, -0.611, -17.163], [-7.606, 1.262, -15.134], [-0.365, 5.056, -15.099], [-7.634, -2.507, -15.085], [-4.005, 5.035, -15.041], [-0.353, 1.247, -15.01], [-3.978, 1.267, -15.0], [-9.415, -0.53, -14.04], [-5.871, 3.113, -14.042], [-5.828, -0.589, -14.007], [-9.396, 3.089, -13.984], [-2.136, 3.205, -13.972], [-2.156, -0.679, -13.926], [-4.067, 0.978, -11.933], [-0.25, 0.893, -11.929], [-6.123, 4.615, -11.665], [-3.374, 4.414, -11.684], [-8.45, -1.508, -11.632], [-4.351, -0.001, -9.387], [-0.05, -0.019, -9.358], [-2.119, 3.761, -9.369], [-8.698, -0.016, -9.367], [-6.481, 3.69, -9.116], [-10.815, -1.29, -8.417], [-6.536, -1.256, -8.416], [-8.738, 2.504, -8.452], [-2.21, 6.253, -8.424], [-4.246, 2.471, -8.399], [-10.865, -1.255, -5.757], [-6.519, -1.255, -5.757], [-8.692, 2.509, -5.757], [-2.173, 6.273, -5.757], [-4.346, 2.509, -5.757], [-8.692, 0.0, -4.877], [-4.346, 0.0, -4.877], [-6.519, 3.764, -4.877], [0.0, 0.0, -4.877], [-2.173, 3.764, -4.877], [-8.692, 0.0, -2.212], [-4.346, 0.0, -2.212], [-6.519, 3.764, -2.212], [0.0, 0.0, -2.212], [-2.173, 3.764, -2.212], [-10.865, -1.255, -1.332], [-6.519, -1.255, -1.332], [-8.692, 2.509, -1.332], [-2.173, 6.273, -1.332], [-4.346, 2.509, -1.332], [-10.865, -1.255, 1.332], [-6.519, -1.255, 1.332], [-8.692, 2.509, 1.332], [-2.173, 6.273, 1.332], [-4.346, 2.509, 1.332], [-8.692, 0.0, 2.212], [-4.346, 0.0, 2.212], [-6.519, 3.764, 2.212], [0.0, 0.0, 2.212], [-2.173, 3.764, 2.212], [-8.692, 0.0, 4.877], [-4.346, 0.0, 4.877], [-6.519, 3.764, 4.877], [0.0, 0.0, 4.877], [-2.173, 3.764, 4.877], [-10.865, -1.255, 5.757], [-6.519, -1.255, 5.757], [-8.692, 2.509, 5.757], [-2.173, 6.273, 5.757], [-4.346, 2.509, 5.757], [-10.907, -1.238, 8.426], [-6.53, -1.184, 8.422], [-8.65, 2.525, 8.426], [-2.162, 6.342, 8.422], [-4.346, 2.485, 8.438], [-2.206, 3.828, 9.222], [-6.485, 3.829, 9.222], [-10.824, -3.744, 9.313], [-8.733, 0.02, 9.316], [-4.345, 0.014, 9.491], [-2.559, 0.377, 11.882], [-6.138, 0.378, 11.883], [-9.813, 4.123, 11.884], [-9.747, 0.36, 11.886], [-2.524, 4.123, 11.911], [-6.168, 4.123, 11.911], [-7.962, -1.5, 13.042], [-0.732, 6.027, 13.04], [-0.73, 2.236, 13.05], [-7.962, 2.237, 13.048], [-4.346, 2.223, 13.056], [-4.348, 6.042, 13.038], [-0.717, 4.131, 15.119], [-7.975, 4.131, 15.12], [-4.345, 4.13, 15.12], [-0.732, 0.367, 15.129], [-7.962, 0.367, 15.128], [-4.348, 0.367, 15.138], [-9.776, -1.516, 15.142], [-9.782, 2.25, 15.142], [-2.535, 6.01, 15.146], [-6.158, -1.518, 15.147], [-2.532, 2.252, 15.154], [-6.161, 2.252, 15.154], [-2.534, 4.133, 17.305], [-6.158, 4.133, 17.306], [-9.78, 4.13, 17.304], [-2.535, 0.365, 17.311], [-6.159, 0.365, 17.31], [-9.78, 0.366, 17.302], [-4.345, 6.011, 18.104], [-7.972, -1.515, 18.102], [-0.722, 2.249, 18.104], [-4.347, 2.25, 18.102], [-7.972, 2.25, 18.1], [-0.722, 6.012, 18.103], [-4.343, 4.131, 19.852], [-7.977, 4.131, 19.854], [-0.72, 0.365, 19.854], [-4.343, 0.365, 19.846], [-7.977, 0.367, 19.843], [-0.719, 4.132, 19.849], [-6.163, -1.515, 20.623], [-9.782, -1.516, 20.649], [-2.529, 2.248, 20.633], [-6.162, 2.248, 20.62], [-9.782, 2.249, 20.649], [-2.527, 6.012, 20.634]]}}, {"contact_face": "(010)", "contact_strains_percent": [0.4, 0.4], "area_angstrom2": 114.5, "formula": "Cd49Ge48Hf32Se57", "electron_barrier_eV": -0.59, "hole_barrier_eV": 2.0, "interface_energy_J_per_m2": -0.25, "rough_electron_barrier_at_the_opposite_face_eV": -0.01, "k_mesh": [4, 2, 1], "largest_force_eV_per_angstrom": 0.04, "relaxation_settled": true, "thickest_mixed_layer_angstrom": 0.0, "contact_atoms": 80, "contact_atoms_over_3.6_angstrom_from_the_semiconductors": 64, "structure_from_the_learned_potential": {"lattice_angstrom": [[0.0, 7.528, 0.0], [-15.211, -3.764, 0.0], [2.969, 0.027, 39.344]], "species": ["Ge", "Ge", "Ge", "Ge", "Ge", "Ge", "Ge", "Ge", "Ge", "Ge", "Ge", "Ge", "Ge", "Ge", "Ge", "Ge", "Hf", "Hf", "Hf", "Hf", "Hf", "Hf", "Hf", "Hf", "Se", "Se", "Se", "Se", "Se", "Se", "Se", "Cd", "Cd", "Cd", "Cd", "Cd", "Cd", "Cd", "Se", "Se", "Se", "Se", "Se", "Se", "Se", "Cd", "Cd", "Cd", "Cd", "Cd", "Cd", "Cd", "Se", "Se", "Se", "Se", "Se", "Se", "Se", "Cd", "Cd", "Cd", "Cd", "Cd", "Cd", "Cd", "Se", "Se", "Se", "Se", "Se", "Se", "Se", "Cd", "Cd", "Cd", "Cd", "Cd", "Cd", "Cd", "Se", "Se", "Se", "Se", "Se", "Se", "Se", "Cd", "Cd", "Cd", "Cd", "Cd", "Cd", "Cd", "Se", "Se", "Se", "Se", "Se", "Se", "Se", "Cd", "Cd", "Cd", "Cd", "Cd", "Cd", "Cd", "Se", "Se", "Se", "Se", "Se", "Se", "Se", "Cd", "Cd", "Cd", "Cd", "Cd", "Cd", "Cd", "Se", "Se", "Se", "Se", "Se", "Se", "Se", "Se", "Hf", "Hf", "Hf", "Hf", "Hf", "Hf", "Hf", "Hf", "Ge", "Ge", "Ge", "Ge", "Ge", "Ge", "Ge", "Ge", "Ge", "Ge", "Ge", "Ge", "Ge", "Ge", "Ge", "Ge", "Hf", "Hf", "Hf", "Hf", "Hf", "Hf", "Hf", "Hf", "Ge", "Ge", "Ge", "Ge", "Ge", "Ge", "Ge", "Ge", "Ge", "Ge", "Ge", "Ge", "Ge", "Ge", "Ge", "Ge", "Hf", "Hf", "Hf", "Hf", "Hf", "Hf", "Hf", "Hf"], "cartesian_positions_angstrom": [[-13.396, 2.195, -16.806], [-0.08, 4.065, -16.803], [-13.403, -1.581, -16.798], [-5.794, 2.198, -16.778], [-11.502, 0.309, -16.789], [-1.986, 2.18, -16.777], [-7.695, 4.078, -16.772], [-0.087, 0.304, -16.783], [-11.494, 4.074, -16.78], [-7.707, 0.32, -16.772], [-9.602, -1.566, -16.774], [-9.598, 2.199, -16.774], [-5.788, 5.964, -16.71], [-3.888, 0.299, -16.697], [-1.99, 5.949, -16.701], [-3.878, 4.082, -16.686], [-13.404, 0.31, -14.691], [-13.397, 4.059, -14.683], [-5.882, 0.383, -14.663], [-1.865, 3.991, -14.66], [-5.849, 4.043, -14.645], [-9.645, 0.321, -14.654], [-9.591, 4.086, -14.647], [-1.926, 0.346, -14.627], [-7.741, -1.526, -13.636], [-3.924, 2.145, -13.631], [0.022, 5.958, -13.639], [-11.545, 2.209, -13.63], [-11.561, -1.593, -13.621], [-7.684, 2.212, -13.583], [-0.051, 2.164, -13.572], [-3.868, 5.926, -13.333], [-13.299, 0.244, -11.788], [-9.349, 0.249, -11.753], [-2.226, 4.095, -11.742], [-9.97, 4.013, -11.74], [-5.761, 4.378, -11.693], [-2.172, 0.034, -11.595], [-0.119, -0.023, -9.559], [-4.29, -0.027, -9.537], [-10.928, 3.757, -9.291], [-6.522, 3.759, -9.259], [-8.649, -0.009, -9.242], [-13.072, -0.018, -9.218], [-2.19, 3.728, -9.172], [-15.241, -1.413, -8.405], [-10.836, -1.263, -8.386], [-13.218, 2.538, -8.423], [-6.371, -1.242, -8.4], [-8.759, 2.514, -8.386], [-2.197, 6.306, -8.364], [-4.377, 2.371, -8.408], [-15.211, -1.255, -5.757], [-10.865, -1.255, -5.757], [-13.038, 2.509, -5.757], [-6.519, -1.255, -5.757], [-8.692, 2.509, -5.757], [-2.173, 6.273, -5.757], [-4.346, 2.509, -5.757], [-13.038, 0.0, -4.877], [-8.692, 0.0, -4.877], [-10.865, 3.764, -4.877], [-4.346, 0.0, -4.877], [-6.519, 3.764, -4.877], [0.0, 0.0, -4.877], [-2.173, 3.764, -4.877], [-13.038, 0.0, -2.212], [-8.692, 0.0, -2.212], [-10.865, 3.764, -2.212], [-4.346, 0.0, -2.212], [-6.519, 3.764, -2.212], [0.0, 0.0, -2.212], [-2.173, 3.764, -2.212], [-15.211, -1.255, -1.332], [-10.865, -1.255, -1.332], [-13.038, 2.509, -1.332], [-6.519, -1.255, -1.332], [-8.692, 2.509, -1.332], [-2.173, 6.273, -1.332], [-4.346, 2.509, -1.332], [-15.211, -1.255, 1.332], [-10.865, -1.255, 1.332], [-13.038, 2.509, 1.332], [-6.519, -1.255, 1.332], [-8.692, 2.509, 1.332], [-2.173, 6.273, 1.332], [-4.346, 2.509, 1.332], [-13.038, 0.0, 2.212], [-8.692, 0.0, 2.212], [-10.865, 3.764, 2.212], [-4.346, 0.0, 2.212], [-6.519, 3.764, 2.212], [0.0, 0.0, 2.212], [-2.173, 3.764, 2.212], [-13.038, 0.0, 4.877], [-8.692, 0.0, 4.877], [-10.865, 3.764, 4.877], [-4.346, 0.0, 4.877], [-6.519, 3.764, 4.877], [0.0, 0.0, 4.877], [-2.173, 3.764, 4.877], [-15.211, -1.255, 5.757], [-10.865, -1.255, 5.757], [-13.038, 2.509, 5.757], [-6.519, -1.255, 5.757], [-8.692, 2.509, 5.757], [-2.173, 6.273, 5.757], [-4.346, 2.509, 5.757], [-15.119, -1.253, 8.444], [-10.805, -1.261, 8.456], [-13.132, 2.527, 8.443], [-6.534, -1.26, 8.464], [-8.723, 2.59, 8.458], [-2.251, 6.261, 8.45], [-4.285, 2.564, 8.451], [-8.669, 0.075, 9.224], [-4.392, 0.055, 9.229], [-12.95, 0.028, 9.244], [-0.109, 0.017, 9.264], [-6.487, 3.776, 9.346], [-2.059, 3.769, 9.302], [-10.971, 3.776, 9.322], [-12.242, 4.1, 11.903], [-1.01, 4.094, 11.91], [-8.496, 4.117, 11.92], [-4.793, 4.11, 11.913], [-0.862, 0.327, 11.919], [-12.38, 0.326, 11.925], [-4.705, 0.328, 11.941], [-8.538, 0.33, 11.945], [-14.226, 2.219, 13.011], [-2.843, 2.23, 13.018], [-14.232, -1.55, 13.013], [-10.41, 2.237, 13.02], [-2.841, 5.968, 13.022], [-10.412, -1.565, 13.025], [-6.632, -1.569, 13.034], [-6.631, 2.245, 13.032], [-0.927, 2.216, 15.083], [-0.925, 5.979, 15.082], [-12.331, 2.216, 15.083], [-2.82, 0.338, 15.089], [-10.433, 0.338, 15.089], [-14.243, 0.336, 15.084], [-12.333, -1.549, 15.087], [-6.625, 0.339, 15.097], [-14.226, -3.428, 15.086], [-4.727, 2.219, 15.099], [-8.528, 2.219, 15.1], [-4.726, 5.981, 15.104], [-2.834, 4.1, 15.101], [-8.528, -1.546, 15.106], [-10.424, 4.101, 15.107], [-6.627, 4.103, 15.121], [-4.72, 0.337, 17.252], [-8.53, 0.336, 17.249], [-12.339, 0.335, 17.24], [-0.924, 4.099, 17.246], [-4.719, 4.102, 17.261], [-8.53, 4.101, 17.258], [-12.34, 4.099, 17.245], [-0.926, 0.335, 17.243], [-6.624, 2.217, 17.964], [-10.435, 2.215, 17.957], [-14.238, 2.216, 17.97], [-2.817, 5.982, 17.981], [-6.623, -1.542, 17.965], [-10.435, -1.545, 17.956], [-14.239, -1.548, 17.974], [-2.817, 2.218, 17.987], [-6.625, 0.336, 19.713], [-10.428, 0.335, 19.704], [-14.241, 0.336, 19.732], [-2.815, 4.104, 19.743], [-6.623, 4.103, 19.711], [-10.427, 4.096, 19.701], [-14.243, -3.436, 19.731], [-2.816, 0.332, 19.74], [-8.524, 2.22, 20.409], [-12.333, 2.217, 20.408], [-0.919, 5.979, 20.474], [-4.729, 5.985, 20.427], [-8.526, -1.548, 20.41], [-12.33, -1.555, 20.395], [-0.92, 2.214, 20.439], [-4.733, 2.221, 20.412]]}, "structure_relaxed_in_r2scan": {"lattice_angstrom": [[0.0, 7.528, 0.0], [-15.211, -3.764, 0.0], [2.964, 0.027, 39.418]], "species": ["Ge", "Ge", "Ge", "Ge", "Ge", "Ge", "Ge", "Ge", "Ge", "Ge", "Ge", "Ge", "Ge", "Ge", "Ge", "Ge", "Hf", "Hf", "Hf", "Hf", "Hf", "Hf", "Hf", "Hf", "Se", "Se", "Se", "Se", "Se", "Se", "Se", "Cd", "Cd", "Cd", "Cd", "Cd", "Cd", "Cd", "Se", "Se", "Se", "Se", "Se", "Se", "Se", "Cd", "Cd", "Cd", "Cd", "Cd", "Cd", "Cd", "Se", "Se", "Se", "Se", "Se", "Se", "Se", "Cd", "Cd", "Cd", "Cd", "Cd", "Cd", "Cd", "Se", "Se", "Se", "Se", "Se", "Se", "Se", "Cd", "Cd", "Cd", "Cd", "Cd", "Cd", "Cd", "Se", "Se", "Se", "Se", "Se", "Se", "Se", "Cd", "Cd", "Cd", "Cd", "Cd", "Cd", "Cd", "Se", "Se", "Se", "Se", "Se", "Se", "Se", "Cd", "Cd", "Cd", "Cd", "Cd", "Cd", "Cd", "Se", "Se", "Se", "Se", "Se", "Se", "Se", "Cd", "Cd", "Cd", "Cd", "Cd", "Cd", "Cd", "Se", "Se", "Se", "Se", "Se", "Se", "Se", "Se", "Hf", "Hf", "Hf", "Hf", "Hf", "Hf", "Hf", "Hf", "Ge", "Ge", "Ge", "Ge", "Ge", "Ge", "Ge", "Ge", "Ge", "Ge", "Ge", "Ge", "Ge", "Ge", "Ge", "Ge", "Hf", "Hf", "Hf", "Hf", "Hf", "Hf", "Hf", "Hf", "Ge", "Ge", "Ge", "Ge", "Ge", "Ge", "Ge", "Ge", "Ge", "Ge", "Ge", "Ge", "Ge", "Ge", "Ge", "Ge", "Hf", "Hf", "Hf", "Hf", "Hf", "Hf", "Hf", "Hf"], "cartesian_positions_angstrom": [[-13.397, 2.199, -16.844], [-0.073, 4.063, -16.835], [-13.391, -1.591, -16.833], [-5.795, 2.201, -16.822], [-11.496, 0.312, -16.815], [-1.98, 2.176, -16.822], [-7.681, 4.082, -16.805], [-0.086, 0.303, -16.818], [-11.478, 4.078, -16.817], [-7.701, 0.323, -16.812], [-9.595, -1.572, -16.802], [-9.596, 2.197, -16.799], [-5.789, 5.968, -16.772], [-3.896, 0.298, -16.737], [-1.979, 5.946, -16.753], [-3.864, 4.084, -16.729], [-13.401, 0.312, -14.726], [-13.388, 4.048, -14.722], [-5.894, 0.394, -14.728], [-1.845, 3.974, -14.686], [-5.851, 4.045, -14.692], [-9.636, 0.311, -14.664], [-9.562, 4.088, -14.664], [-1.926, 0.359, -14.679], [-7.701, -1.502, -13.629], [-3.948, 2.146, -13.637], [0.008, 5.954, -13.644], [-11.54, 2.219, -13.637], [-11.561, -1.607, -13.628], [-7.669, 2.206, -13.59], [-0.039, 2.154, -13.586], [-3.865, 5.939, -13.289], [-13.282, 0.231, -11.818], [-9.356, 0.237, -11.753], [-2.239, 4.098, -11.758], [-9.944, 4.012, -11.741], [-5.739, 4.329, -11.703], [-2.029, -0.004, -11.627], [-0.124, -0.029, -9.509], [-4.32, -0.03, -9.53], [-10.942, 3.757, -9.274], [-6.534, 3.752, -9.252], [-8.659, -0.011, -9.22], [-13.076, -0.019, -9.219], [-2.203, 3.733, -9.163], [-15.246, -1.391, -8.428], [-10.846, -1.264, -8.406], [-13.197, 2.533, -8.443], [-6.382, -1.241, -8.42], [-8.765, 2.518, -8.408], [-2.24, 6.313, -8.382], [-4.39, 2.36, -8.43], [-15.211, -1.255, -5.757], [-10.865, -1.255, -5.757], [-13.038, 2.509, -5.757], [-6.519, -1.255, -5.757], [-8.692, 2.509, -5.757], [-2.173, 6.273, -5.757], [-4.346, 2.509, -5.757], [-13.038, 0.0, -4.877], [-8.692, 0.0, -4.877], [-10.865, 3.764, -4.877], [-4.346, 0.0, -4.877], [-6.519, 3.764, -4.877], [0.0, 0.0, -4.877], [-2.173, 3.764, -4.877], [-13.038, 0.0, -2.212], [-8.692, 0.0, -2.212], [-10.865, 3.764, -2.212], [-4.346, 0.0, -2.212], [-6.519, 3.764, -2.212], [0.0, 0.0, -2.212], [-2.173, 3.764, -2.212], [-15.211, -1.255, -1.332], [-10.865, -1.255, -1.332], [-13.038, 2.509, -1.332], [-6.519, -1.255, -1.332], [-8.692, 2.509, -1.332], [-2.173, 6.273, -1.332], [-4.346, 2.509, -1.332], [-15.211, -1.255, 1.332], [-10.865, -1.255, 1.332], [-13.038, 2.509, 1.332], [-6.519, -1.255, 1.332], [-8.692, 2.509, 1.332], [-2.173, 6.273, 1.332], [-4.346, 2.509, 1.332], [-13.038, 0.0, 2.212], [-8.692, 0.0, 2.212], [-10.865, 3.764, 2.212], [-4.346, 0.0, 2.212], [-6.519, 3.764, 2.212], [0.0, 0.0, 2.212], [-2.173, 3.764, 2.212], [-13.038, 0.0, 4.877], [-8.692, 0.0, 4.877], [-10.865, 3.764, 4.877], [-4.346, 0.0, 4.877], [-6.519, 3.764, 4.877], [0.0, 0.0, 4.877], [-2.173, 3.764, 4.877], [-15.211, -1.255, 5.757], [-10.865, -1.255, 5.757], [-13.038, 2.509, 5.757], [-6.519, -1.255, 5.757], [-8.692, 2.509, 5.757], [-2.173, 6.273, 5.757], [-4.346, 2.509, 5.757], [-15.125, -1.237, 8.416], [-10.806, -1.258, 8.429], [-13.122, 2.544, 8.415], [-6.536, -1.272, 8.439], [-8.716, 2.598, 8.428], [-2.252, 6.272, 8.423], [-4.301, 2.578, 8.422], [-8.664, 0.082, 9.232], [-4.402, 0.068, 9.238], [-12.952, 0.041, 9.26], [-0.1, 0.027, 9.28], [-6.499, 3.774, 9.466], [-2.082, 3.774, 9.329], [-10.945, 3.777, 9.374], [-12.231, 4.099, 11.868], [-1.02, 4.093, 11.873], [-8.491, 4.121, 11.884], [-4.795, 4.111, 11.878], [-0.852, 0.328, 11.886], [-12.384, 0.326, 11.896], [-4.7, 0.333, 11.91], [-8.537, 0.335, 11.916], [-14.226, 2.221, 13.008], [-2.846, 2.238, 13.011], [-14.234, -1.548, 13.01], [-10.407, 2.247, 13.012], [-2.841, 5.968, 13.018], [-10.408, -1.568, 13.022], [-6.63, -1.571, 13.03], [-6.634, 2.258, 13.016], [-0.927, 2.219, 15.061], [-0.92, 5.982, 15.057], [-12.33, 2.218, 15.062], [-2.814, 0.337, 15.074], [-10.436, 0.339, 15.074], [-14.248, 0.339, 15.07], [-12.337, -1.542, 15.065], [-6.623, 0.34, 15.078], [-14.221, -3.427, 15.074], [-4.725, 2.218, 15.08], [-8.527, 2.219, 15.079], [-4.722, 5.986, 15.081], [-2.837, 4.104, 15.088], [-8.529, -1.538, 15.085], [-10.419, 4.101, 15.092], [-6.627, 4.105, 15.103], [-4.718, 0.339, 17.228], [-8.528, 0.341, 17.228], [-12.338, 0.34, 17.22], [-0.924, 4.104, 17.224], [-4.719, 4.101, 17.238], [-8.527, 4.102, 17.235], [-12.337, 4.1, 17.223], [-0.923, 0.335, 17.223], [-6.624, 2.22, 17.961], [-10.434, 2.22, 17.952], [-14.239, 2.22, 17.963], [-2.817, 5.986, 17.976], [-6.623, -1.541, 17.959], [-10.434, -1.542, 17.952], [-14.239, -1.544, 17.969], [-2.816, 2.218, 17.982], [-6.626, 0.339, 19.738], [-10.429, 0.339, 19.724], [-14.242, 0.341, 19.746], [-2.818, 4.109, 19.753], [-6.624, 4.104, 19.738], [-10.428, 4.101, 19.729], [-14.247, -3.433, 19.749], [-2.816, 0.335, 19.758], [-8.523, 2.222, 20.434], [-12.332, 2.219, 20.434], [-0.921, 5.979, 20.485], [-4.734, 5.987, 20.446], [-8.526, -1.544, 20.434], [-12.332, -1.551, 20.428], [-0.92, 2.222, 20.46], [-4.73, 2.227, 20.439]]}}], "notes_on_the_results": {"notes": ["in cells 1, 2 and 3 the two interfaces together are rich in the semiconductor's anions, as the search could choose among a face's endings and add atoms; a real contact with fewer to draw on could have another barrier", "at electron barriers under 0.16 eV the Fermi level is inside r²SCAN's own conduction band, whose electrons may hold the barrier up", "a negative interface energy may mean that the two crystals gain by reacting, or may come from where a free chemical potential was put in its range. The barrier is that of the arrangements found, and another search could give a different one", "the search could add or remove atoms at the chemical potentials given, as if from a reservoir, and the interface energy includes what that gained; had the two crystals been their only source, with pure elements left over, the same cells would give 0.45 J/m², or less if those elements reacted in turn", "the calculated gap is 0.2 to 0.4 eV narrower than the measured one"]}, "run_times": ["structure search with the learned potential PET-MAD, 4 runs (137 to 186 atoms): 858 to 1,323 s each on 16 vCPUs (AMD EPYC).", "r²SCAN relaxation in our DFT code, 2 runs (137 atoms): 236 to 409 s each on 16 vCPUs (AMD EPYC, Intel Xeon).", "r²SCAN single point in our DFT code (137 atoms): 582 s on 60 vCPUs (AMD EPYC).", "r²SCAN single point in our DFT code, 2 runs (137 to 186 atoms): 232 to 239 s each on 60 vCPUs (AMD EPYC, Intel Xeon).", "r²SCAN relaxation in our DFT code (186 atoms): 322 s on 60 vCPUs (Intel Xeon)."]}